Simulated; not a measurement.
{"formula": "PtAg4Au3", "space_group": "C2/m", "property": "plasma frequency and Fermi velocity", "method": {"name": "r²SCAN", "program": "The DFT code and BoltzTraP2 26.3.1", "known_error": "In our tests on 28 metals, its plasma frequencies missed the measured ones by 13% in the median and were mostly too high, most of all in the magnets Fe and FeSn, at 1.7 and 2.6 times the measured."}, "notes": ["BoltzTraP2 interpolated the bands from 3066 irreducible k-points. The sums over the Fermi surface are at 300 K, without spin–orbit coupling. The plasma frequency is Drude's, unscreened. All electrons are taken to have one mean free path λ, which isn't calculated. Correlations that make electrons heavier are left out."], "values": {"plasma_frequency_eV": 7.0, "rms_fermi_velocity_1e5_m_per_s": 10.4, "resistivity_times_mean_free_path_1e-16_ohm_m2": 10.9, "lowest_plasma_frequency_eV": 6.63, "highest_plasma_frequency_eV": 7.39, "resistivity_times_mean_free_path_along_best_axis_1e-16_ohm_m2": 10.2, "resistivity_times_mean_free_path_along_worst_axis_1e-16_ohm_m2": 12.5}, "structure": {"cell": {"a": 19.624, "b": 2.908, "c": 4.932, "beta": 104.5}, "sites": [["Pt", "2a", 0, 0, 0], ["Ag", "4i", 0.1243, 0, 0.4623], ["Ag", "4i", 0.3771, 0, 0.0349], ["Au", "2d", 0, 0.5, 0.5], ["Au", "4i", 0.2502, 0, 0.2491]], "relaxed_in": "r²SCAN", "starting_structure": "a calculated one from the Alexandria database"}, "ground_state": {"method": "r²SCAN", "program": "dft", "energy_above_hull_meV_per_atom": 29, "magnetic_order": "none"}, "notes_on_the_results": {"notes": ["The plasma frequency is 7.39 eV at 6° from c, 6.97 along b and 6.63 at 6° from the normal to the bc plane, with a root mean square of 7.00. On their own k-mesh, these sums have 0.30 states per eV and atom at the Fermi level.", "The resistivity times λ is 10.2 × 10⁻¹⁶ Ω m² along b, 10.3 at 2° from c and 12.5 at 2° from the normal to the bc plane, with a harmonic mean of 10.9."]}, "run_times": {"this_property": ["r²SCAN single point with band energies, 11 runs (8 atoms, 405 k-points): from 15 s (bands at 153 k-points) to 22 s (bands at 766 k-points) on 16 vCPUs (AMD EPYC), summing to 3.4 min.", "BoltzTraP2, band interpolation and Boltzmann transport, 4 runs (8 atoms, 8 bands): from 15 s (414 irreducible k-points) to 80 s (3,066 irreducible k-points) on 4 vCPUs (AMD EPYC), summing to 2.4 min.", "Together these used 64 vCPU-minutes."]}}